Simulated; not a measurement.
{"step": "RhF5* → RhF4* + F*", "face": "RhAl(110)", "about": "Part of a network of reactions for the thermal atomic layer deposition of RhAl on itself. The slab was cut from the crystal at rev-vdW-DF2's lattice (a = 2.990 Å), and is 6.4 Å thick, with its lowest 50% of atoms held and Al and Rh outermost. In rev-vdW-DF2 it had the lowest surface energy of 8 endings of 5 low-index faces that aren't polar, each in its smallest cell, at chemical potentials midway between those of the film's equilibria with its two neighbouring solids. In rev-vdW-DF2's tests of this slab with Cl, CO and an adatom, a finer k-mesh than the energies' moved an energy of adsorption by up to 0.04 eV (2.3%), a wider cell (where the site was the same) by 0.009 eV (0.5%), and more held layers by 0.06 eV (3.7%), where the percentages are of those energies' mean size.", "method": "Plane-wave PAW DFT in our DFT code. rev-vdW-DF2 made the structures and vibrations, from starts that learned potentials proposed, and r²SCAN+rVV10, optB88-vdW and RPBE are single points on those structures. optB88-vdW is close kin to rev-vdW-DF2, so their agreement shows little, and RPBE has no dispersion, so it binds large fragments too weakly. A star marks what is adsorbed. Each fragment is alone in its cell on a clean face, where a film that grows is crowded and rough. Energies are electronic, with no zero-point energy unless they say so. The slab is Al32Rh32, with its lowest 32 atoms held, in a cell of 1.01 nm² by 22.5 Å, with a dipole correction. Its k-mesh is 2×2 shifted for structures and 3×3 for energies, which are extrapolated from a Gaussian smearing of 0.2 eV. Each energy had a search for lower electronic states. rev-vdW-DF2's also tested for a magnet, and the other methods have spin only where it found one. Wavenumbers are with the slab held still, so by the reduced mass the stretch of a bond to one of its atoms is too low, by up to about half where that atom is much the lighter. Reactants and products are each at their lowest found, and apart, from runs that aren't among those timed here. Atoms count as bonded within 1.22 times the sum of their covalent radii plus 0.1 Å, and hollows of different stacking aren't told apart.", "search": "The learned potential PET-MAD began 18 scans and 40 guesses with the bonds half made, and refined the lowest, which it also tried at 24 other places. Another learned potential climbed from 32 copies of the lowest tops. DFT tried 2 of the lowest paths, and a lower one may exist. Moves between sites and conformers are taken to be faster than the step. One calculator jumped between all these structures, which is the likely cause of any warning on its trajectory's energy.", "known_errors": ["Against 15 barriers of small molecules on Ru, Rh, Ir and NiAl, derived from measurements (three are those of functionals that match molecular beams, one of them RPBE), the mean absolute error was 0.41 eV (46% of the mean size) in rev-vdW-DF2, 0.50 (55%) in r²SCAN+rVV10, 0.35 (39%) in optB88-vdW and 0.16 (18%) in RPBE. On average rev-vdW-DF2 put the 7 from the gas 0.56 eV (77%) too low, the 5 splittings on the surface 0.29 eV (31%) too low and the 3 recombinations 0.28 eV (22%) too high. In rev-vdW-DF2, 29 differences between them of over 0.2 eV (0.87 on average) were 58% off, and 86% had the right sign. So rev-vdW-DF2 missed our pass mark (0.2 eV and 25%, with differences under 50% off and 85% right in sign). RPBE met it. Trends between faces are barely tested. No measured case had a halogen, a precursor or a large ligand, or was on Mo or a silicide.", "In all 26 whole reactions that were checked against tabulated enthalpies (of metal halides, carbonyls and RuO₄), all four methods put the way from the gaseous precursor to the film too far uphill, by a mean 1.6 to 1.9 eV a molecule (47% to 57% of the mean size). Their spread doesn't show this error, and how it's shared among the steps is unknown.", "A random 162 steps were searched again on PET-MAD alone, about three times as hard and from another seed. In rev-vdW-DF2 its top was over 0.1 eV lower (about 14% of a typical barrier) in 24, and that much higher in 11. Only 10 of the lower ones were converged saddles that lead to the products, and those were at most 0.5 eV lower.", "As a test of the program alone, VASP made r²SCAN+rVV10 single points on the same structures for 1099 steps of smaller fragments without spin. Its barriers differed from our DFT code's by a mean 0.004 eV (0.6% of their mean size), and by at most 0.03."], "outcome": "The top is a saddle that was converged on DFT's forces, with a negative curvature along its mode. DFT relaxations from its two sides gave the structures before and after it. Those could stop at 0.05 eV/Å, so either may be a shelf and no true minimum.", "top_above_the_reactants_eV": {"rev-vdW-DF2": 0.02, "r²SCAN+rVV10": 0.08, "optB88-vdW": 0.02, "RPBE": 0.04, "range": "0.06 eV, of values near zero (0.06 eV without RPBE)"}, "reaction_energy_eV": {"rev-vdW-DF2": -1.76, "r²SCAN+rVV10": -1.57, "optB88-vdW": -1.79, "RPBE": -1.5, "range": "0.29 eV, 18% of their mean size (0.22 eV without RPBE)", "signs": "agree"}, "rates": {"about": "By transition-state theory, at kT/h over the highest in free energy of the top and the two sides, with no tunnelling, diffusion or count of equivalent paths. Where two fragments meet, a constant is per site, and is to be multiplied by both coverages. The adsorbate's atoms vibrate harmonically on a rigid slab, with imaginary modes and those under 50 cm⁻¹ raised to that, which understates the entropy of what is loosely bound.", "°C": [200, 300, 400], "forward": {"rev-vdW-DF2_zero_point_change_to_the_top_eV": -0.01, "rev-vdW-DF2_prefactor_over_the_top_at_300_°C_per_s": "3.3e+12", "log10_rate_constant_per_s": {"rev-vdW-DF2": [12.4, 12.4, 12.4], "r²SCAN+rVV10": [11.7, 11.8, 12.0], "optB88-vdW": [12.3, 12.4, 12.4], "RPBE": [12.2, 12.2, 12.3], "range": [0.7, 0.6, 0.4], "range_without_RPBE": [0.7, 0.6, 0.4]}}, "backward": {"rev-vdW-DF2_zero_point_change_to_the_top_eV": -0.04, "rev-vdW-DF2_prefactor_over_the_top_at_300_°C_per_s": "5.8e+13", "log10_rate_constant_per_s": {"rev-vdW-DF2": [-4.8, -1.5, 0.8], "r²SCAN+rVV10": [-3.4, -0.4, 1.8], "optB88-vdW": [-5.1, -1.8, 0.6], "RPBE": [-2.2, 0.6, 2.6], "range": [2.9, 2.4, 2.0], "range_without_RPBE": [1.7, 1.4, 1.2]}}}, "in_rev-vdW-DF2": {"apart": {"RhF5*": "Rh to 1 Rh; F to 1 Al (×4)", "RhF4*": "Rh to 1 Rh; F to 1 Al (×4)", "F*": "F to 1 Al"}, "along_the_path": {"before": {"eV_against_the_top_on_the_structures_mesh": -0.02, "parting_Rh1–F4_Å": 2.35, "bonded": "Rh to 1 Rh; F to 1 Al (×4)"}, "top": {"eV_against_the_top_on_the_structures_mesh": 0.0, "parting_Rh1–F4_Å": 2.7, "bonded": "Rh to 1 Al and 1 Rh; F to 1 Al (×4)"}, "after": {"eV_against_the_top_on_the_structures_mesh": -1.81, "parting_Rh1–F4_Å": 4.96, "bonded": "Rh to 1 Al and 1 Rh; F to 1 Al (×5)"}}, "at_the_top": {"bonds_to_the_slab_Å": {"Rh1–Rh(s)": [2.5], "Rh1–Al(s)": [3.12], "F3–Al(s)": [1.78], "F4–Al(s)": [1.72], "F5–Al(s)": [1.78], "F6–Al(s)": [1.76]}, "own_bonds_Å": {"Rh1–F2": 1.91, "Rh1–F3": 2.18, "Rh1–F5": 2.2, "Rh1–F6": 2.3}, "bader_charge_e": -2.72, "bader_charges_e": {"Rh1": 1.09, "F2": -0.52, "F3": -0.81, "F4": -0.85, "F5": -0.81, "F6": -0.83}, "work_function_eV": {"clean": 5.05, "with_it": 6.53}, "d_band_centre_of_the_bonded_atoms_when_clean_eV": -1.61, "moment_of_the_cell_μB": 1.79, "largest_move_of_a_slab_atom_Å": 0.33, "wavenumbers_cm-1": "56i 51 64 67 76 101 107 121 145 159 199 245 287 430 438 458 520 543", "structure_Å": "Rh1 0.00 0.00 2.20; F2 0.01 0.82 3.92; F3 2.17 0.16 2.05; F4 -0.41 2.63 1.75; F5 -2.20 0.03 2.04; F6 0.53 -2.23 1.96; Al(s) 0.82 -2.28 0.23; Rh(s) -0.04 0.16 -0.30; Al(s) 2.56 0.15 0.32; Al(s) -0.96 2.64 0.12; Al(s) -2.64 0.18 0.33"}}, "run_times": ["a search for a fragment's poses with the learned potential PET-MAD (70 atoms): 337 s on 16 vCPUs (AMD EPYC).", "a search for a step's saddles with the learned potential PET-MAD (70 atoms): 585 s on 16 vCPUs (AMD EPYC).", "rev-vdW-DF2 search for a saddle and its ends in our DFT code, with the learned potential PET-MAD choosing the steps, 2 runs (70 atoms): 640 to 4,792 s each on 16 vCPUs (AMD EPYC, Intel Xeon).", "rev-vdW-DF2 relaxation of a slab in our DFT code (64 atoms): 21 s on 16 vCPUs (AMD EPYC).", "rev-vdW-DF2 single point on a slab in our DFT code, with a search for lower electronic states, 3 runs (64 to 70 atoms): 12 to 442 s each on 16 vCPUs (AMD EPYC, Intel Xeon).", "r²SCAN+rVV10 single point on a slab in our DFT code, with a search for lower electronic states, 2 runs (64 to 70 atoms): 55 to 252 s each on 16 vCPUs (AMD EPYC).", "optB88-vdW single point on a slab in our DFT code, with a search for lower electronic states, 2 runs (64 to 70 atoms): 19 to 600 s each on 16 vCPUs (AMD EPYC, Intel Xeon).", "RPBE single point on a slab in our DFT code, with a search for lower electronic states, 2 runs (64 to 70 atoms): 16 to 121 s each on 16 vCPUs (AMD EPYC).", "searches for saddles and their ends with a learned potential, and not DFT (70 atoms): 22 s on one shared H100.", "rev-vdW-DF2 force constants of an adsorbate by finite differences in our DFT code (70 atoms): 737 s on 16 vCPUs (Intel Xeon)."]}